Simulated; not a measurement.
{"formula": "Hf6Zr3N", "space_group": "Cmc2_1", "property": "Bader charges", "method": {"name": "r²SCAN, with Bader's analysis of the density", "program": "our DFT code", "known_error": "In our tests on over 100 crystals, our DFT code's and VASP's mean charges of an element differed by 0.01 e in the median, and by about 0.3 e at most, in perchlorates, where our DFT code's match a calculation with all the electrons."}, "notes": ["Sites are numbered by element in the order of the structure's list, and are given only where an element's atoms differ by 0.05 e or more.", "A Bader charge is not an oxidation state: in a salt it's usually smaller, and in an alloy it also counts how the atoms share the space.", "Our own script averages the atoms' charges, and gives any maximum of the density on a bond between two like atoms of a non-metal or metalloid to those atoms.", "Electrons between the atoms, as in an electride, count as an atom's unless the density has a maximum there.", "The values leave out spin–orbit coupling."], "structure": {"cell": {"a": 9.725, "b": 16.725, "c": 5.119}, "sites": [["Hf", "4a", 0, 0.0578, 0], ["Hf", "4a", 0, 0.276, 0.4943], ["Hf", "8b", 0.1643, 0.2213, 0.9992], ["Hf", "8b", 0.1654, 0.4442, 0.4911], ["Zr", "4a", 0, 0.3909, 0.9898], ["Zr", "8b", 0.1644, 0.1105, 0.4958], ["N", "4a", 0, 0.1676, 0.2441]], "relaxed_in": "r²SCAN", "starting_structure": "a calculated one from the Alexandria database"}, "values": {"mean_charges_e": {"Hf": 0.03, "Zr": 0.6, "N": -1.98}, "charges_of_unlike_sites_e": {"Hf1": 0.22, "Hf2": 0.25, "Hf3": 0.28, "Hf4": -0.42, "Zr1": 0.35, "Zr2": 0.72}, "mean_basin_volumes_Å3": {"Hf": 23.0, "Zr": 19.5, "N": 11.5}}, "ground_state": {"method": "r²SCAN", "program": "our DFT code", "energy_above_hull_meV_per_atom": 21, "magnetic_order": "none"}, "run_times": {"this_property": ["Our DFT code, r²SCAN single point with Bader charges (20 atoms, 224 k-points): 1.8 min on 16 vCPUs (AMD EPYC)."]}}